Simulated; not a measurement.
{"formula": "La2NiTiS5", "space_group": "Cmc2_1", "property": "magnetic ground state among collinear orders", "method": {"name": "r²SCAN", "program": "dft", "known_error": "On metals of V to Ni other than oxides and halides in our tests, it told rightly whether a magnet has a net moment or is an antiferromagnet in 82 of 96, made strong magnets' net moments 14% too large on average, and gave moments to 13 of 22 that have no magnetic order. Its competing phases and elements may have used any of our builds. Put on one zero, their energies agreed within 0.13 meV per atom in nine of ten, but about one magnetic run in fifty ended in another state."}, "notes": ["The moments are spins alone, and a site's is that within a sphere whose radius is about 0.4 of its atom's shortest bond.", "A label such as S1 counts that element's sites, in the structure's order.", "The polarisation is averaged over about 0.1 eV, and is negative since it favours the spin of the negative moments.", "Moments that are too large can reverse the polarisation's sign, as they do in iron."], "caution": "Some of these results are doubtful; see the notes after them.", "values": {"magnetic_order": "ferrimagnetic", "kind_of_order_is_decided_in_this_method": false, "net_moment_μB_per_formula_unit": 0.0, "site_moments_μB": {"Ni": 0.3, "Ti": -0.26, "S1": 0.03}}, "structure": {"cell": {"a": 3.813, "b": 16.635, "c": 11.475}, "sites": [["La", "4a", 0, 0.1162, 0], ["La", "4a", 0, 0.1258, 0.3777], ["Ni", "4a", 0, 0.4246, 0.2507], ["Ti", "4a", 0, 0.1847, 0.6827], ["S", "4a", 0, 0.0474, 0.6518], ["S", "4a", 0, 0.294, 0.0339], ["S", "4a", 0, 0.3048, 0.3272], ["S", "4a", 0, 0.3446, 0.6859], ["S", "4a", 0, 0.4994, 0.413]], "relaxed_in": "r²SCAN", "starting_structure": "a calculated one from the Alexandria database"}, "ground_state": {"method": "r²SCAN", "program": "dft", "energy_above_hull_meV_per_atom": 18}, "notes_on_the_results": {"notes": ["The magnetic order is undecided, since the lowest states are too close to rank with confidence. The values are for one of them. Spins are opposed in all of the Ni–Ti pairs at 2.75 Å and in none of the Ni–Ni pairs at 3.81 Å. DFT often gives a metal weak moments that the real one lacks, so this one's may not be real.", "This is the lowest state found from two collinear starts. With the two compared states relaxed and with the full k-points, this state lies 0.7 meV per Ni or Ti atom below the state without moments.", "The spin of the negative moments has a gap of 0.12 eV, with the Fermi level within 0.05 eV of its lower edge.", "The ground state's bands, in r²SCAN, touch or overlap only slightly, and that functional can close a real gap."]}}